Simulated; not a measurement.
{"formula": "AuTaF6", "space_group": "R-3", "property": "elastic stiffness", "method": {"name": "r²SCAN, from the stresses under strains of about 1% with the atoms relaxed, at 0 K", "program": "dft", "known_error": "In our tests of r²SCAN on semiconductors and insulators without moments, the bulk modulus was typically 6% from the measured one (167 crystals), and the shear modulus 4%, mostly too high (57)."}, "notes": ["The constants are the independent ones, in Voigt's notation, with x along a and y in the plane of a and b.", "The values leave out spin–orbit coupling.", "The remaining notes are on the crystal's structure and ground state.", "In our tests on compounds of Rh, Ir, Pd, Pt or Au with oxygen or a halogen, the gap in r²SCAN was typically 30 to 50% narrower than HSE06's, which may itself be too wide.", "With spin–orbit coupling a gap in r²SCAN is usually too narrow, so it needn't be nearer the real one than the gap without."], "caution": "Some of these results are doubtful; see the notes after them.", "structure": {"cell": {"a": 5.107, "c": 17.335}, "sites": [["Au", "3a", 0, 0, 0], ["Ta", "3b", 0, 0, 0.5], ["F", "18f", 0.0084, 0.3076, 0.5644]], "relaxed_in": "r²SCAN", "starting_structure": "a calculated one from the Alexandria database"}, "values": {"bulk_modulus_GPa": null, "shear_modulus_GPa": null, "young_modulus_GPa": null, "poisson_ratio": null, "elastically_stable": false, "elastic_constants_GPa": {"C11": 18.3, "C12": 10.8, "C13": 15.6, "C33": 40.4, "C44": -0.5, "C14": -0.2, "C15": 1.5}, "density_g_per_cm3": 6.26}, "ground_state": {"method": "r²SCAN", "program": "dft", "energy_above_hull_meV_per_atom": 104, "magnetic_order": "none"}, "notes_on_the_results": {"notes": ["The crystal is mechanically unstable, and has no moduli: a strain in the proportions ε₄ = 1, ε₆ = 0.3 lowers its energy. That strain's stiffness is so near zero that a small error could reverse this.", "The remaining notes are on the crystal's structure and ground state.", "Another structure of this formula, one built by analogy with a form of AgTaF₆, in space group P4_2/mcm, lies 6 meV per atom below the crystal."]}, "run_times": {"this_property": ["r²SCAN relaxation in a fixed cell for the elastic constants, 5 runs (8 atoms, 196 k-points): from 5 s (1 step) to 13 s (4 steps) on 16 vCPUs, summing to 49 s."]}}